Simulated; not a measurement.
{"formula": "Ba2NiMnClF7", "space_group": "P2_1/m", "property": "Bader charges", "method": {"name": "r²SCAN+U (U = 2.4 eV on Ni and 1.7 eV on Mn), with Bader's analysis of the density", "program": "our DFT code", "known_error": "In our tests on over 100 crystals, our DFT code's and VASP's mean charges of an element differed by 0.01 e in the median, and by about 0.3 e at most, in perchlorates, where our DFT code's match a calculation with all the electrons."}, "notes": ["A Bader charge is not an oxidation state: in a salt it's usually smaller, and in an alloy it also counts how the atoms share the space.", "Our own script averages the atoms' charges, and gives any maximum of the density on a bond between two like atoms of a non-metal or metalloid to those atoms.", "The remaining notes are on the crystal's structure and ground state.", "In our tests on five chlorides and bromides, the gap in r²SCAN with a U was up to 1.5 eV too narrow. We have tested no fluoride, whose gap may be several eV too narrow.", "r²SCAN+U can choose the wrong magnetic order, or give one to a crystal that really has none."], "caution": "The crystal's structure or ground state is in some doubt; see the notes after the results.", "structure": {"cell": {"a": 7.693, "b": 5.84, "c": 8.937, "beta": 106.12}, "sites": [["Ba", "2e", 0.1628, 0.25, 0.4072], ["Ba", "2e", 0.1984, 0.25, 0.9267], ["Ni", "2e", 0.6915, 0.25, 0.833], ["Mn", "2e", 0.6654, 0.25, 0.2676], ["Cl", "2e", 0.6185, 0.25, 0.5457], ["F", "2e", 0.7608, 0.25, 0.0668], ["F", "4f", 0.1387, 0.0033, 0.6526], ["F", "4f", 0.1244, 0.508, 0.1574], ["F", "4f", 0.5149, 0.0025, 0.8371]], "relaxed_in": "r²SCAN+U (U = 2.4 eV on Ni and 1.7 eV on Mn)", "starting_structure": "a measured one from the Crystallography Open Database"}, "values": {"mean_charges_e": {"Ba": 1.73, "Ni": 1.44, "Mn": 1.62, "Cl": -0.76, "F": -0.82}, "mean_basin_volumes_Å3": {"Ba": 23.8, "Ni": 8.9, "Mn": 10.0, "Cl": 28.0, "F": 14.0}}, "ground_state": {"method": "r²SCAN+U", "program": "our DFT code", "energy_above_hull_meV_per_atom": 0, "magnetic_order": "ferrimagnetic", "kind_of_order_is_decided_in_this_method": false}, "notes_on_the_results": {"notes": ["The remaining notes are on the crystal's structure and ground state.", "The magnetic order is undecided, since the lowest states are too close to rank with confidence."]}, "run_times": {"this_property": ["Our DFT code, r²SCAN+U single point with Bader charges (24 atoms, 120 k-points, spin-polarised): 81 s on 16 vCPUs (AMD EPYC)."]}}